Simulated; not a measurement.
{"material": "amorphous Ti₈₆Ta₁₄ oxide", "family": "optical oxide films and glasses", "design": {"base": "Ti", "second": "Ta", "second_percent": 14, "third": null, "third_percent": 0, "fourth": null, "fourth_percent": 0}, "nominal_atomic_percent": {"O": 67.43, "Ta": 4.56, "Ti": 28.01}, "method": "One cell of this glass, which learned potentials quenched from the melt and DFT then relaxed. One cell's values scatter about the glass's. Springs kept the hot anions from pairing. So fast a quench leaves more disorder than a real glass has, and the composition may really crystallise or unmix. VASP then calculated the cells in r²SCAN+rVV10 at one k-point, without spin. A cell counts as relaxed if no force is over 0.15 eV/Å. A learned potential proposes how the ions follow a strain or a field, and directions in which it slides are pinned. That can leave one cell's modulus a fifth too high. The moduli are Voigt's averages, an upper bound. Neighbours are counted within 1.32 times the cation's usual distance to its three nearest anions, and their means are over the cations. The mean bond length averages each kind of bond's median. The formation energy is from the elements' crystals and molecules, whose runs had their own cutoff and k-meshes, with no correction. The electrons' responses are plain r²SCAN's. The spectrum is of independent electrons on a finer mesh, with the empty bands raised by HSE06's shift. Tauc's line is fitted where α is 30,000 to 200,000 per cm, and no gap is given where it ends well below the cells' lowest transitions. The index is at 633 nm, from ε∞ in a finite field, with that spectrum's dispersion.", "check_against_measurements": {"summary": "Against measurements on dense films and bulk glasses of oxides and oxynitrides, this method's mean error, and its root-mean-square error in a change, were: density 1% low and 5% (45 cases); Young's modulus 18% low and 21% (29 cases); index 1% high and 3% (34 cases); dielectric constant κ 3% low and 37% (76 cases); Tauc gap 13% low and 23% (31 cases, and 1 with no value). Over amorphous materials of all sorts, they were 1% high and 2% for 50 bond lengths, and 1% high and 13% for 53 coordination numbers. No formation energy or thermal conductivity was compared.", "properties": {"density": {"bar": "met", "least_change_taken_as_resolved": "12%"}, "Young's modulus": {"bar": "missed, with an error in a change of 21% (23% among films), against a bar of 11% and 64% for predicting no change", "least_change_taken_as_resolved": "26%"}, "refractive index": {"bar": "missed, with an error in a change of 4.1% among films, against a bar of 3.5% and 19% for predicting no change", "least_change_taken_as_resolved": "7%"}, "dielectric constant κ": {"bar": "missed, with an error in a change of 37% (45% among films), against a bar of 15% and 90% for predicting no change", "least_change_taken_as_resolved": "57%"}, "Tauc gap": {"bar": "missed, with an error in a change of 23%, against a bar of 9% and 39% for predicting no change", "least_change_taken_as_resolved": "26%"}, "mean bond length": {"bar": "missed, with an error in a change of 2.7% among films, against a bar of 2% and 22% for predicting no change", "least_change_taken_as_resolved": "4%"}, "mean coordination number": {"bar": "missed, with an error in a change of 13% (15% among films), against a bar of 10% and 69% for predicting no change", "least_change_taken_as_resolved": "17%"}}}, "atoms_in_the_cell": {"O": 66, "Ta": 4, "Ti": 28}, "density_g_per_cm3": 4.526, "youngs_modulus_gpa": 114.836, "mean_coordination": 5.5, "mean_bond_length_angstrom": 1.928, "formation_energy_ev_per_atom": -3.255, "static_dielectric_constant": 31.908, "refractive_index": 2.379, "tauc_gap_ev": 4.07, "bulk_modulus_gpa": 106.617, "shear_modulus_gpa": 43.483, "electronic_dielectric_constant": 5.327, "hse06_gap_between_levels_at_gamma_ev": 3.965, "failures": [], "structure_from_the_learned_potential": {"cubic_cell_side_angstrom": 10.43, "positions_angstrom": {"O": [[0.342, 9.808, 4.037], [4.376, 9.52, 8.087], [1.508, 7.788, 2.082], [5.769, 1.739, 4.719], [8.914, 0.0, 5.744], [1.606, 4.166, 4.789], [3.405, 6.417, 3.734], [3.645, 2.126, 7.285], [8.522, 2.531, 4.792], [6.979, 3.034, 2.527], [3.288, 9.376, 3.512], [5.135, 9.79, 0.091], [4.622, 1.134, 2.262], [5.801, 9.698, 3.835], [5.039, 3.169, 0.446], [1.533, 1.185, 2.413], [0.793, 0.796, 9.244], [7.433, 9.332, 1.305], [1.237, 5.899, 6.793], [8.637, 10.049, 9.458], [0.41, 5.545, 1.24], [5.809, 7.511, 9.253], [1.476, 3.112, 0.327], [3.332, 7.585, 0.042], [8.539, 4.773, 1.204], [3.1, 5.269, 0.973], [1.446, 5.851, 9.216], [1.641, 0.046, 6.476], [9.593, 2.088, 0.368], [3.536, 5.179, 6.164], [4.504, 8.042, 5.77], [0.499, 2.077, 4.989], [7.692, 6.995, 0.128], [3.529, 7.309, 7.798], [0.028, 5.911, 4.352], [4.229, 0.083, 5.877], [6.206, 6.228, 7.127], [0.041, 3.386, 2.833], [6.928, 4.544, 9.492], [9.266, 7.818, 5.559], [5.203, 7.664, 1.993], [3.328, 1.593, 10.216], [6.965, 1.492, 0.408], [2.98, 1.81, 4.625], [9.876, 4.142, 9.354], [5.791, 5.262, 1.645], [1.734, 8.064, 5.672], [1.899, 9.055, 8.62], [8.704, 0.775, 2.765], [7.055, 8.884, 7.188], [3.729, 4.414, 8.831], [5.964, 3.476, 6.454], [6.524, 0.956, 7.652], [10.403, 10.1, 0.904], [8.146, 4.879, 4.426], [6.617, 7.158, 4.349], [9.953, 9.231, 7.628], [3.273, 3.581, 2.715], [9.024, 1.73, 7.79], [8.92, 7.382, 2.593], [2.444, 9.921, 0.779], [8.87, 6.413, 8.199], [9.672, 4.328, 6.55], [1.184, 2.898, 7.592], [0.002, 7.687, 10.32], [5.431, 4.632, 4.153]], "Ta": [[8.187, 10.407, 7.606], [4.943, 8.099, 3.849], [8.477, 6.743, 4.283], [8.512, 0.44, 0.941]], "Ti": [[1.632, 9.45, 2.55], [10.256, 5.332, 8.008], [9.277, 6.641, 0.989], [0.189, 9.333, 9.398], [6.185, 8.263, 0.592], [6.848, 3.24, 4.226], [3.324, 3.606, 10.332], [5.242, 1.638, 6.6], [9.939, 3.948, 4.853], [4.188, 5.141, 2.62], [1.856, 2.717, 3.447], [10.303, 2.402, 8.779], [4.419, 0.574, 4.004], [2.087, 1.842, 6.381], [3.04, 9.168, 6.756], [1.825, 6.594, 0.505], [10.122, 3.786, 1.096], [0.198, 9.065, 5.796], [5.305, 5.036, 5.964], [1.512, 1.177, 0.511], [5.499, 8.046, 7.459], [5.094, 1.223, 0.59], [9.531, 0.984, 4.36], [2.815, 5.731, 7.882], [3.404, 9.17, 9.78], [1.78, 5.964, 4.999], [6.729, 3.998, 0.888], [7.17, 6.142, 8.858]]}}, "structure_relaxed_by_dft": {"cubic_cell_side_angstrom": 10.461, "positions_angstrom": {"O": [[0.358, 9.837, 4.053], [4.367, 9.543, 8.103], [1.516, 7.814, 2.085], [5.789, 1.752, 4.732], [8.951, 0.007, 5.756], [1.62, 4.183, 4.777], [3.439, 6.433, 3.754], [3.673, 2.163, 7.289], [8.562, 2.536, 4.788], [7.01, 3.061, 2.527], [3.299, 9.397, 3.534], [5.135, 9.818, 0.093], [4.635, 1.121, 2.275], [5.813, 9.717, 3.875], [5.054, 3.17, 0.462], [1.541, 1.168, 2.423], [0.799, 0.815, 9.28], [7.464, 9.367, 1.297], [1.259, 5.881, 6.803], [8.663, 10.085, 9.481], [0.394, 5.56, 1.214], [5.828, 7.564, 9.277], [1.482, 3.11, 0.368], [3.339, 7.6, 0.046], [8.56, 4.784, 1.179], [3.092, 5.299, 0.995], [1.438, 5.927, 9.23], [1.653, 0.039, 6.494], [9.602, 2.112, 0.354], [3.568, 5.191, 6.197], [4.509, 8.097, 5.795], [0.514, 2.089, 4.987], [7.687, 7.008, 0.14], [3.542, 7.318, 7.836], [0.025, 5.921, 4.374], [4.232, 0.105, 5.893], [6.205, 6.258, 7.162], [0.041, 3.404, 2.838], [6.924, 4.569, 9.52], [9.294, 7.838, 5.562], [5.24, 7.697, 2.012], [3.337, 1.602, 10.273], [6.978, 1.495, 0.414], [2.986, 1.825, 4.624], [9.946, 4.151, 9.365], [5.788, 5.272, 1.645], [1.727, 8.079, 5.707], [1.894, 9.074, 8.656], [8.751, 0.796, 2.762], [7.082, 8.909, 7.222], [3.688, 4.409, 8.894], [6.005, 3.504, 6.459], [6.546, 0.952, 7.653], [10.43, 10.151, 0.881], [8.168, 4.884, 4.437], [6.626, 7.155, 4.373], [9.979, 9.264, 7.647], [3.287, 3.565, 2.684], [9.044, 1.737, 7.8], [8.935, 7.389, 2.596], [2.439, 9.937, 0.778], [8.888, 6.432, 8.246], [9.715, 4.351, 6.577], [1.188, 2.88, 7.582], [10.437, 7.727, 10.36], [5.448, 4.629, 4.159]], "Ta": [[8.22, 10.428, 7.615], [4.96, 8.097, 3.869], [8.506, 6.75, 4.288], [8.541, 0.452, 0.935]], "Ti": [[1.659, 9.485, 2.588], [10.294, 5.364, 8.043], [9.29, 6.657, 0.978], [0.183, 9.367, 9.431], [6.211, 8.294, 0.596], [6.885, 3.248, 4.233], [3.321, 3.617, 10.414], [5.274, 1.673, 6.615], [9.971, 3.96, 4.874], [4.202, 5.136, 2.636], [1.863, 2.719, 3.446], [10.334, 2.403, 8.776], [4.461, 0.567, 4.027], [2.112, 1.832, 6.39], [3.044, 9.193, 6.773], [1.822, 6.624, 0.529], [10.141, 3.788, 1.098], [0.188, 9.083, 5.819], [5.33, 5.063, 5.972], [1.53, 1.172, 0.517], [5.511, 8.08, 7.483], [5.108, 1.22, 0.6], [9.574, 0.989, 4.364], [2.822, 5.741, 7.918], [3.41, 9.179, 9.811], [1.789, 5.977, 5.015], [6.735, 4.004, 0.886], [7.178, 6.169, 8.888]]}}, "run_times": ["melt and quench on the learned potential PET-MAD-S 1.6 (with VASP's single points, to correct its pressure), 6 runs (98 to 102 atoms): 5,553 to 7,510 s each on 4 vCPUs (AMD EPYC).", "r²SCAN+rVV10 relaxation in VASP, 6 runs (98 to 102 atoms): 396 to 2,105 s each on 16 vCPUs (AMD EPYC, Intel Xeon).", "r²SCAN response to a field in VASP, 4 runs (98 to 102 atoms): 1,494 to 2,271 s each on 16 vCPUs (AMD EPYC).", "r²SCAN+rVV10 force constants in VASP, 4 runs (98 to 102 atoms): 1,057 to 3,202 s each on 16 vCPUs (AMD EPYC, Intel Xeon).", "r²SCAN+rVV10 elastic constants in VASP, 6 runs (98 to 102 atoms): 1,359 to 3,155 s each on 16 vCPUs (AMD EPYC, Intel Xeon).", "HSE06 levels in VASP, 4 runs (98 to 102 atoms): 183 to 403 s each on 16 vCPUs (AMD EPYC, Intel Xeon).", "r²SCAN optical spectrum in VASP, 4 runs (98 to 102 atoms): 613 to 1,043 s each on 16 vCPUs (AMD EPYC, Intel Xeon)."]}